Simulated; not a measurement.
{"series": "Lone atoms going under MnP-type RhSi(011)", "what_changes": "the guest", "about": "These values are gathered from the members' own records, and the series may have further members that aren't given here. A pair of members is compared in the methods that have both. The methods disagree on it if two put it in opposite orders, each by more than any stated margin, and it's otherwise too close to tell if one is within that margin. Signs are counted likewise. A percentage is null where the mean size is within the margin. Agreement between methods doesn't show that they're right.", "quantities": [{"quantity": "the shallow state's energy over that on the face, in eV", "methods_and_checks": ["Plane-wave PAW DFT in VASP 6.6.1, with its usual datasets at 450 eV. rev-vdW-DF2 made the structures, from the proposals of the learned potential PET-MAD. RPBE, BEEF-vdW and r²SCAN+rVV10 are single points on those, with all lengths scaled to each one's own lattice. The face is an ideal one, in a small cell with no other defect, and energies are electronic unless they say otherwise. The shallow zone is the first 2 to 3 Å under the face, and the deep one the next as many. The values are for one atom going under, while any others stay on the face. Our check against measurements, mostly quoted ones, had only lone atoms in pure metals, with no halogen and only two on a lattice site. It added the interstitials' zero-point energies. For the deepest H's energy against the enthalpy of solution in the bulk, in 14 cases (H), rev-vdW-DF2 was off by a mean 0.11 eV (24% of their mean size), and by 21% in the changes between them, which met our mark. The first figure is 42% in RPBE, 52% in BEEF-vdW and 23% in r²SCAN+rVV10. For the face's state against the deepest, beside the enthalpy of segregation, in 15 cases (C, S, Si and H), rev-vdW-DF2 was off by a mean 0.29 eV (23% of their mean size), and by 56% in the changes between them, which missed our mark. The first figure is 25% in RPBE, 25% in BEEF-vdW and 30% in r²SCAN+rVV10. Those on a lattice site were off by 0.70 eV (50%) and 0.75 eV (79%), against measurements that we had marked beforehand as weak. For the barriers against measured ones, most of which are of diffusion in the bulk and were set beside the inner hop's, in 15 cases (C, H, N and O), rev-vdW-DF2 was off by a mean 0.24 eV (18% of their mean size), and by 34% in the changes between them, which missed our mark. The first figure is 17% in RPBE, 19% in BEEF-vdW and 19% in r²SCAN+rVV10."], "members": [{"member": "H", "rev-vdW-DF2": 0.85, "RPBE": 0.8, "BEEF-vdW": 0.84, "r²SCAN+rVV10": 0.89}, {"member": "B", "note": "The shallow state isn't the lowest that was found. A structure with one of the film's atoms moved by over 1.5 Å lies 0.12 eV lower, in rev-vdW-DF2 on the structures' mesh, and such structures weren't sought for themselves.", "rev-vdW-DF2": -0.03, "RPBE": -0.07, "BEEF-vdW": -0.11, "r²SCAN+rVV10": 0.0}, {"member": "C", "note": "The deep state has a whole plane of the film shifted sideways by 0.4 Å, so its energy may depend on the slab's size. The top before the shallow state isn't on PET-MAD's lowest route, which gave none in DFT, so it may be too high. The search hadn't ended after 124 DFT calculations.", "rev-vdW-DF2": 1.02, "RPBE": 1.08, "BEEF-vdW": 1.0, "r²SCAN+rVV10": 1.2}, {"member": "N", "note": "The deep state has a whole plane of the film shifted sideways by 0.3 Å, so its energy may depend on the slab's size. The top before the deep state has a whole plane of the film shifted sideways by 0.4 Å, so its energy may depend on the slab's size.", "rev-vdW-DF2": 1.04, "RPBE": 1.14, "BEEF-vdW": 1.04, "r²SCAN+rVV10": 1.14}, {"member": "O", "note": "The deep state has a whole plane of the film shifted sideways by 0.3 Å, so its energy may depend on the slab's size.", "rev-vdW-DF2": 1.81, "RPBE": 1.99, "BEEF-vdW": 1.92, "r²SCAN+rVV10": 1.89}, {"member": "S", "note": "The shallow state isn't the lowest that was found. A structure with one of the film's atoms moved by over 1.5 Å lies 2.17 eV lower, in rev-vdW-DF2 on the structures' mesh, and such structures weren't sought for themselves. The deep state has a whole plane of the film shifted sideways by 0.5 Å, so its energy may depend on the slab's size. The top before the shallow state is mainly a motion of other atoms than the one that goes in, so its prefactors are rough. The top before the deep state has a whole plane of the film shifted sideways by 0.5 Å, so its energy may depend on the slab's size. The top before the deep state may be too high, as another route couldn't be settled in DFT. Its proposed saddle didn't converge. The top before the deep state is mainly a motion of other atoms than the one that goes in, so its prefactors are rough.", "rev-vdW-DF2": 3.68, "RPBE": 3.69, "BEEF-vdW": 3.76, "r²SCAN+rVV10": 4.0}], "agreement": {"margin": 0.05, "all methods": {"on_each_member's_sign": {"agree": 5, "disagree": 0, "too_close_to_tell": 1}, "on_each_pair's_order": {"agree": 14, "disagree": 1}}, "RPBE against rev-vdW-DF2": {"on_each_member's_sign": {"agree": 5, "disagree": 0, "too_close_to_tell": 1}, "on_each_pair's_order": {"agree": 14, "disagree": 0, "too_close_to_tell": 1}, "mean_difference": 0.0433, "mean_absolute_difference_as_percent_of_the_mean_size": 5.2, "mean_absolute_difference_in_changes_between_members_as_percent_of_their_mean_size": 7.6}, "BEEF-vdW against rev-vdW-DF2": {"on_each_member's_sign": {"agree": 5, "disagree": 0, "too_close_to_tell": 1}, "on_each_pair's_order": {"agree": 14, "disagree": 0, "too_close_to_tell": 1}, "mean_difference": 0.0133, "mean_absolute_difference_as_percent_of_the_mean_size": 3.6, "mean_absolute_difference_in_changes_between_members_as_percent_of_their_mean_size": 5.9}, "r²SCAN+rVV10 against rev-vdW-DF2": {"on_each_member's_sign": {"agree": 5, "disagree": 0, "too_close_to_tell": 1}, "on_each_pair's_order": {"agree": 14, "disagree": 0, "too_close_to_tell": 1}, "mean_difference": 0.125, "mean_absolute_difference_as_percent_of_the_mean_size": 8.9, "mean_absolute_difference_in_changes_between_members_as_percent_of_their_mean_size": 8.8}}}, {"quantity": "the deep state's energy over that on the face, in eV", "methods_and_checks": ["Plane-wave PAW DFT in VASP 6.6.1, with its usual datasets at 450 eV. rev-vdW-DF2 made the structures, from the proposals of the learned potential PET-MAD. RPBE, BEEF-vdW and r²SCAN+rVV10 are single points on those, with all lengths scaled to each one's own lattice. The face is an ideal one, in a small cell with no other defect, and energies are electronic unless they say otherwise. The shallow zone is the first 2 to 3 Å under the face, and the deep one the next as many. The values are for one atom going under, while any others stay on the face. Our check against measurements, mostly quoted ones, had only lone atoms in pure metals, with no halogen and only two on a lattice site. It added the interstitials' zero-point energies. For the deepest H's energy against the enthalpy of solution in the bulk, in 14 cases (H), rev-vdW-DF2 was off by a mean 0.11 eV (24% of their mean size), and by 21% in the changes between them, which met our mark. The first figure is 42% in RPBE, 52% in BEEF-vdW and 23% in r²SCAN+rVV10. For the face's state against the deepest, beside the enthalpy of segregation, in 15 cases (C, S, Si and H), rev-vdW-DF2 was off by a mean 0.29 eV (23% of their mean size), and by 56% in the changes between them, which missed our mark. The first figure is 25% in RPBE, 25% in BEEF-vdW and 30% in r²SCAN+rVV10. Those on a lattice site were off by 0.70 eV (50%) and 0.75 eV (79%), against measurements that we had marked beforehand as weak. For the barriers against measured ones, most of which are of diffusion in the bulk and were set beside the inner hop's, in 15 cases (C, H, N and O), rev-vdW-DF2 was off by a mean 0.24 eV (18% of their mean size), and by 34% in the changes between them, which missed our mark. The first figure is 17% in RPBE, 19% in BEEF-vdW and 19% in r²SCAN+rVV10."], "members": [{"member": "H", "rev-vdW-DF2": 0.91, "RPBE": 0.86, "BEEF-vdW": 0.9, "r²SCAN+rVV10": 0.96}, {"member": "B", "note": "The shallow state isn't the lowest that was found. A structure with one of the film's atoms moved by over 1.5 Å lies 0.12 eV lower, in rev-vdW-DF2 on the structures' mesh, and such structures weren't sought for themselves.", "rev-vdW-DF2": 0.23, "RPBE": 0.16, "BEEF-vdW": 0.14, "r²SCAN+rVV10": 0.27}, {"member": "C", "note": "The deep state has a whole plane of the film shifted sideways by 0.4 Å, so its energy may depend on the slab's size. The top before the shallow state isn't on PET-MAD's lowest route, which gave none in DFT, so it may be too high. The search hadn't ended after 124 DFT calculations.", "rev-vdW-DF2": 1.06, "RPBE": 1.16, "BEEF-vdW": 1.32, "r²SCAN+rVV10": 1.28}, {"member": "N", "note": "The deep state has a whole plane of the film shifted sideways by 0.3 Å, so its energy may depend on the slab's size. The top before the deep state has a whole plane of the film shifted sideways by 0.4 Å, so its energy may depend on the slab's size.", "rev-vdW-DF2": 1.39, "RPBE": 1.53, "BEEF-vdW": 1.59, "r²SCAN+rVV10": 1.52}, {"member": "O", "note": "The deep state has a whole plane of the film shifted sideways by 0.3 Å, so its energy may depend on the slab's size.", "rev-vdW-DF2": 1.95, "RPBE": 2.19, "BEEF-vdW": 2.15, "r²SCAN+rVV10": 2.1}, {"member": "P", "note": "The deep state has a whole plane of the film shifted sideways by 0.5 Å, so its energy may depend on the slab's size. The deep state isn't the lowest that was found. A structure with one of the film's atoms moved by over 1.5 Å lies 0.68 eV lower, in rev-vdW-DF2 on the structures' mesh, and such structures weren't sought for themselves.", "rev-vdW-DF2": 3.0, "RPBE": 3.0, "BEEF-vdW": 3.11, "r²SCAN+rVV10": 3.24}, {"member": "S", "note": "The shallow state isn't the lowest that was found. A structure with one of the film's atoms moved by over 1.5 Å lies 2.17 eV lower, in rev-vdW-DF2 on the structures' mesh, and such structures weren't sought for themselves. The deep state has a whole plane of the film shifted sideways by 0.5 Å, so its energy may depend on the slab's size. The top before the shallow state is mainly a motion of other atoms than the one that goes in, so its prefactors are rough. The top before the deep state has a whole plane of the film shifted sideways by 0.5 Å, so its energy may depend on the slab's size. The top before the deep state may be too high, as another route couldn't be settled in DFT. Its proposed saddle didn't converge. The top before the deep state is mainly a motion of other atoms than the one that goes in, so its prefactors are rough.", "rev-vdW-DF2": 3.74, "RPBE": 3.73, "BEEF-vdW": 3.87, "r²SCAN+rVV10": 4.03}], "agreement": {"margin": 0.05, "all methods": {"on_each_member's_sign": {"agree": 7, "disagree": 0}, "on_each_pair's_order": {"agree": 21, "disagree": 0}}, "RPBE against rev-vdW-DF2": {"on_each_member's_sign": {"agree": 7, "disagree": 0}, "on_each_pair's_order": {"agree": 21, "disagree": 0}, "mean_difference": 0.05, "mean_absolute_difference_as_percent_of_the_mean_size": 5.0, "mean_absolute_difference_in_changes_between_members_as_percent_of_their_mean_size": 9.1}, "BEEF-vdW against rev-vdW-DF2": {"on_each_member's_sign": {"agree": 7, "disagree": 0}, "on_each_pair's_order": {"agree": 21, "disagree": 0}, "mean_difference": 0.114, "mean_absolute_difference_as_percent_of_the_mean_size": 8.1, "mean_absolute_difference_in_changes_between_members_as_percent_of_their_mean_size": 10.0}, "r²SCAN+rVV10 against rev-vdW-DF2": {"on_each_member's_sign": {"agree": 7, "disagree": 0}, "on_each_pair's_order": {"agree": 21, "disagree": 0}, "mean_difference": 0.16, "mean_absolute_difference_as_percent_of_the_mean_size": 9.1, "mean_absolute_difference_in_changes_between_members_as_percent_of_their_mean_size": 7.8}}}, {"quantity": "the barrier from the face to the shallow state, in eV", "methods_and_checks": ["Plane-wave PAW DFT in VASP 6.6.1, with its usual datasets at 450 eV. rev-vdW-DF2 made the structures, from the proposals of the learned potential PET-MAD. RPBE, BEEF-vdW and r²SCAN+rVV10 are single points on those, with all lengths scaled to each one's own lattice. The face is an ideal one, in a small cell with no other defect, and energies are electronic unless they say otherwise. The shallow zone is the first 2 to 3 Å under the face, and the deep one the next as many. The values are for one atom going under, while any others stay on the face. Our check against measurements, mostly quoted ones, had only lone atoms in pure metals, with no halogen and only two on a lattice site. It added the interstitials' zero-point energies. For the deepest H's energy against the enthalpy of solution in the bulk, in 14 cases (H), rev-vdW-DF2 was off by a mean 0.11 eV (24% of their mean size), and by 21% in the changes between them, which met our mark. The first figure is 42% in RPBE, 52% in BEEF-vdW and 23% in r²SCAN+rVV10. For the face's state against the deepest, beside the enthalpy of segregation, in 15 cases (C, S, Si and H), rev-vdW-DF2 was off by a mean 0.29 eV (23% of their mean size), and by 56% in the changes between them, which missed our mark. The first figure is 25% in RPBE, 25% in BEEF-vdW and 30% in r²SCAN+rVV10. Those on a lattice site were off by 0.70 eV (50%) and 0.75 eV (79%), against measurements that we had marked beforehand as weak. For the barriers against measured ones, most of which are of diffusion in the bulk and were set beside the inner hop's, in 15 cases (C, H, N and O), rev-vdW-DF2 was off by a mean 0.24 eV (18% of their mean size), and by 34% in the changes between them, which missed our mark. The first figure is 17% in RPBE, 19% in BEEF-vdW and 19% in r²SCAN+rVV10."], "members": [{"member": "H", "rev-vdW-DF2": 1.11, "RPBE": 1.05, "BEEF-vdW": 1.07, "r²SCAN+rVV10": 1.18}, {"member": "B", "note": "The shallow state isn't the lowest that was found. A structure with one of the film's atoms moved by over 1.5 Å lies 0.12 eV lower, in rev-vdW-DF2 on the structures' mesh, and such structures weren't sought for themselves.", "rev-vdW-DF2": 0.67, "RPBE": 0.58, "BEEF-vdW": 0.57, "r²SCAN+rVV10": 0.73}, {"member": "C", "note": "The deep state has a whole plane of the film shifted sideways by 0.4 Å, so its energy may depend on the slab's size. The top before the shallow state isn't on PET-MAD's lowest route, which gave none in DFT, so it may be too high. The search hadn't ended after 124 DFT calculations.", "rev-vdW-DF2": 1.53, "RPBE": 1.65, "BEEF-vdW": 1.53, "r²SCAN+rVV10": 1.82}, {"member": "N", "note": "The deep state has a whole plane of the film shifted sideways by 0.3 Å, so its energy may depend on the slab's size. The top before the deep state has a whole plane of the film shifted sideways by 0.4 Å, so its energy may depend on the slab's size.", "rev-vdW-DF2": 1.57, "RPBE": 1.72, "BEEF-vdW": 1.59, "r²SCAN+rVV10": 1.81}, {"member": "O", "note": "The deep state has a whole plane of the film shifted sideways by 0.3 Å, so its energy may depend on the slab's size.", "rev-vdW-DF2": 2.52, "RPBE": 2.79, "BEEF-vdW": 2.68, "r²SCAN+rVV10": 2.81}, {"member": "S", "note": "The shallow state isn't the lowest that was found. A structure with one of the film's atoms moved by over 1.5 Å lies 2.17 eV lower, in rev-vdW-DF2 on the structures' mesh, and such structures weren't sought for themselves. The deep state has a whole plane of the film shifted sideways by 0.5 Å, so its energy may depend on the slab's size. The top before the shallow state is mainly a motion of other atoms than the one that goes in, so its prefactors are rough. The top before the deep state has a whole plane of the film shifted sideways by 0.5 Å, so its energy may depend on the slab's size. The top before the deep state may be too high, as another route couldn't be settled in DFT. Its proposed saddle didn't converge. The top before the deep state is mainly a motion of other atoms than the one that goes in, so its prefactors are rough.", "rev-vdW-DF2": 3.85, "RPBE": 3.84, "BEEF-vdW": 3.94, "r²SCAN+rVV10": 4.15}], "agreement": {"margin": 0.05, "all methods": {"on_each_member's_sign": {"agree": 6, "disagree": 0}, "on_each_pair's_order": {"agree": 14, "disagree": 0, "too_close_to_tell": 1}}, "RPBE against rev-vdW-DF2": {"on_each_member's_sign": {"agree": 6, "disagree": 0}, "on_each_pair's_order": {"agree": 14, "disagree": 0, "too_close_to_tell": 1}, "mean_difference": 0.0633, "mean_absolute_difference_as_percent_of_the_mean_size": 6.2, "mean_absolute_difference_in_changes_between_members_as_percent_of_their_mean_size": 12.7}, "BEEF-vdW against rev-vdW-DF2": {"on_each_member's_sign": {"agree": 6, "disagree": 0}, "on_each_pair's_order": {"agree": 14, "disagree": 0, "too_close_to_tell": 1}, "mean_difference": 0.0217, "mean_absolute_difference_as_percent_of_the_mean_size": 3.6, "mean_absolute_difference_in_changes_between_members_as_percent_of_their_mean_size": 8.5}, "r²SCAN+rVV10 against rev-vdW-DF2": {"on_each_member's_sign": {"agree": 6, "disagree": 0}, "on_each_pair's_order": {"agree": 14, "disagree": 0, "too_close_to_tell": 1}, "mean_difference": 0.208, "mean_absolute_difference_as_percent_of_the_mean_size": 11.1, "mean_absolute_difference_in_changes_between_members_as_percent_of_their_mean_size": 9.5}}}, {"quantity": "the barrier from the shallow state to the deep state, in eV", "methods_and_checks": ["Plane-wave PAW DFT in VASP 6.6.1, with its usual datasets at 450 eV. rev-vdW-DF2 made the structures, from the proposals of the learned potential PET-MAD. RPBE, BEEF-vdW and r²SCAN+rVV10 are single points on those, with all lengths scaled to each one's own lattice. The face is an ideal one, in a small cell with no other defect, and energies are electronic unless they say otherwise. The shallow zone is the first 2 to 3 Å under the face, and the deep one the next as many. The values are for one atom going under, while any others stay on the face. Our check against measurements, mostly quoted ones, had only lone atoms in pure metals, with no halogen and only two on a lattice site. It added the interstitials' zero-point energies. For the deepest H's energy against the enthalpy of solution in the bulk, in 14 cases (H), rev-vdW-DF2 was off by a mean 0.11 eV (24% of their mean size), and by 21% in the changes between them, which met our mark. The first figure is 42% in RPBE, 52% in BEEF-vdW and 23% in r²SCAN+rVV10. For the face's state against the deepest, beside the enthalpy of segregation, in 15 cases (C, S, Si and H), rev-vdW-DF2 was off by a mean 0.29 eV (23% of their mean size), and by 56% in the changes between them, which missed our mark. The first figure is 25% in RPBE, 25% in BEEF-vdW and 30% in r²SCAN+rVV10. Those on a lattice site were off by 0.70 eV (50%) and 0.75 eV (79%), against measurements that we had marked beforehand as weak. For the barriers against measured ones, most of which are of diffusion in the bulk and were set beside the inner hop's, in 15 cases (C, H, N and O), rev-vdW-DF2 was off by a mean 0.24 eV (18% of their mean size), and by 34% in the changes between them, which missed our mark. The first figure is 17% in RPBE, 19% in BEEF-vdW and 19% in r²SCAN+rVV10."], "members": [{"member": "H", "rev-vdW-DF2": 0.48, "RPBE": 0.44, "BEEF-vdW": 0.44, "r²SCAN+rVV10": 0.47}, {"member": "B", "note": "The shallow state isn't the lowest that was found. A structure with one of the film's atoms moved by over 1.5 Å lies 0.12 eV lower, in rev-vdW-DF2 on the structures' mesh, and such structures weren't sought for themselves.", "rev-vdW-DF2": 1.36, "RPBE": 1.3, "BEEF-vdW": 1.36, "r²SCAN+rVV10": 1.43}, {"member": "C", "note": "The deep state has a whole plane of the film shifted sideways by 0.4 Å, so its energy may depend on the slab's size. The top before the shallow state isn't on PET-MAD's lowest route, which gave none in DFT, so it may be too high. The search hadn't ended after 124 DFT calculations.", "rev-vdW-DF2": 1.18, "RPBE": 1.2, "BEEF-vdW": 1.25, "r²SCAN+rVV10": 1.31}, {"member": "N", "note": "The deep state has a whole plane of the film shifted sideways by 0.3 Å, so its energy may depend on the slab's size. The top before the deep state has a whole plane of the film shifted sideways by 0.4 Å, so its energy may depend on the slab's size.", "rev-vdW-DF2": 1.35, "RPBE": 1.45, "BEEF-vdW": 1.58, "r²SCAN+rVV10": 1.63}, {"member": "O", "note": "The deep state has a whole plane of the film shifted sideways by 0.3 Å, so its energy may depend on the slab's size.", "rev-vdW-DF2": 0.31, "RPBE": 0.36, "BEEF-vdW": 0.36, "r²SCAN+rVV10": 0.39}], "agreement": {"margin": 0.05, "all methods": {"on_each_member's_sign": {"agree": 5, "disagree": 0}, "on_each_pair's_order": {"agree": 9, "disagree": 0, "too_close_to_tell": 1}}, "RPBE against rev-vdW-DF2": {"on_each_member's_sign": {"agree": 5, "disagree": 0}, "on_each_pair's_order": {"agree": 9, "disagree": 0, "too_close_to_tell": 1}, "mean_difference": 0.014, "mean_absolute_difference_as_percent_of_the_mean_size": 5.8, "mean_absolute_difference_in_changes_between_members_as_percent_of_their_mean_size": 13.8}, "BEEF-vdW against rev-vdW-DF2": {"on_each_member's_sign": {"agree": 5, "disagree": 0}, "on_each_pair's_order": {"agree": 9, "disagree": 0, "too_close_to_tell": 1}, "mean_difference": 0.062, "mean_absolute_difference_as_percent_of_the_mean_size": 8.3, "mean_absolute_difference_in_changes_between_members_as_percent_of_their_mean_size": 20.5}, "r²SCAN+rVV10 against rev-vdW-DF2": {"on_each_member's_sign": {"agree": 5, "disagree": 0}, "on_each_pair's_order": {"agree": 9, "disagree": 0, "too_close_to_tell": 1}, "mean_difference": 0.11, "mean_absolute_difference_as_percent_of_the_mean_size": 12.2, "mean_absolute_difference_in_changes_between_members_as_percent_of_their_mean_size": 21.5}}}]}